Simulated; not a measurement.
{"title": "Ligand's removal by a reducing agent's fragment, on bare Ru(0001): first SiH₃Cl dissociates at its bond to Cl; and in this step the two parts join again and leave", "sort": "ligand's removal by a reducing agent's fragment", "process": "Steps of this sort occur in the reducing step of a metal's deposition. These molecules and this surface are one of many combinations that were calculated for comparison, and need not be a working process.", "equation": "Cl* + SiH₃* → SiH₃Cl", "notation": "A star marks what is bound to the surface.", "surface": "bare Ru(0001), carrying the product of SiH₃Cl → SiH₃* + Cl*. Its Si atom is bonded to three Ru of the face's own", "molecules": ["SiH₃Cl, chlorosilane"], "series": [{"series": "on several surfaces: first SiH₃Cl dissociates at its bond to Cl; and in this step the two parts join again and leave", "what_changes": "the surface", "here": "bare Ru(0001)"}, {"series": "on bare Ru(0001): first a precursor of Si dissociates at its bond to Cl; and in this step the two parts join again and leave", "what_changes": "the rest of the precursor", "here": "SiH₃Cl"}], "method": {"slab": "The slab was cut from the bulk crystal, with 4 atomic layers. The lowest 2 are held at the bulk's places. The cell has r²SCAN+rVV10's own lattice constants. For this record DFT relaxed all but the 32 held atoms of the slab's 69 (Ru₆₄SiH₃Cl), in a periodic cell of 10.79 by 10.79 Å at 120° (1.01 nm²) that is 22.5 Å high.", "dft": "Plane-wave PAW DFT in our DFT code, with a cutoff of 510 eV (around which the plane waves fade out), a 3×3 mesh of k-points shifted from Γ by 0.5 and 0.5 of a step, Gaussian smearing of 0.2 eV and a dipole correction. Each gas is one molecule in a box, at the same cutoff. Structures were converged on r²SCAN+rVV10's own forces, to 0.03 eV/Å unless a doubt says otherwise, by our optimiser, in which a learned potential only chooses the next point. Each energy is then a single point with a search for lower electronic states, magnetic ones included. The values in rev-vdW-DF2 and RPBE are such single points on r²SCAN+rVV10's structures, and not those methods' own minima or saddles. RPBE has no dispersion term, so can put a state that dispersion binds, as it does a large adsorbed molecule, far too high.", "search": "Paths were searched with the potential PET-MAD (PET-MAD-S 1.6, learned from r²SCAN without spin), with D3(BJ) added. From 1 choice of reacting atoms it relaxed 194 poses with the bonds half made, tried to climb from 6 of them to saddles, and drove the bonds from 20 other starts, and found 25 paths, repeats included. A second learned potential made 128 further searches for saddles. 9 of the lowest paths were then tried in DFT. The record gives one that runs downhill from the gas if there is one, and otherwise the lowest, preferring those without side reactions. Each saddle has a negative curvature in DFT, and was followed down on both sides. A lower path, or another reaction altogether, may exist.", "zero_point_terms": "They are harmonic, from the vibrations of 11 atoms at and around the reacting bonds, with all the others held. Each is for r²SCAN+rVV10's own states, and needn't suit a method whose value is between others.", "warnings": "The optimiser's points go through the program's interface for dynamics, which can warn of a trajectory's energy whenever the search jumps to an unrelated structure. A real change of electronic state at a given structure shows against its single point, and is then listed as a doubt."}, "known_errors": ["This sort of step hasn't been checked against measurements. Where 17 of our saddles' energies from the gas were set against experiments, mostly for small molecules on silicon and metals, r²SCAN+rVV10 was off by 0.38 eV on average (70% of their mean size), and too low in 16. On the same structures the error was 0.30 eV (55%) in rev-vdW-DF2, 0.28 eV (51%) in RPBE.", "In 97 random steps of this kind, searched with one potential, a second search with twice the tries found a path more than 0.1 eV lower, or one with no barrier, in 16, where barriers averaged 0.9 eV. Three slower ones hadn't ended, and neither search can find a mechanism that wasn't among its routes.", "On our structures, mostly of non-metals, VASP's single points repeated 133 of r²SCAN+rVV10's barriers to 0.008 eV on average (1% of their mean size), and 159 reaction energies to 0.012 eV (1%). A finer k-mesh moved such values by under 0.01 eV on average (under 1%), and by 0.17 eV at most.", "Energies are electronic ones, extrapolated to no smearing, with no zero-point, thermal or entropy terms and no spin–orbit coupling. They hold for this slab and coverage, and the slab's size wasn't varied for this case."], "doubts": ["Some of these results are doubtful; see the notes after them."], "reacting_bonds": {"site_and_mechanism": "from neighbouring sites", "bonds_to_form": ["Si65–Cl69"], "bonds_free_to_break_or_stay": ["Si65–Ru53", "Si65–Ru57", "Si65–Ru58", "Cl69–Ru54", "Cl69–Ru55", "Cl69–Ru59", "H67–Ru53", "H68–Ru58"]}, "outcome": "One saddle was found on the path. The path's largest rise is from the path's start to the products apart.", "values": [{"quantity": "barrier", "definition": "The energy of the saddle less that of the path's start.", "eV": {"r²SCAN+rVV10": 0.93, "rev-vdW-DF2": 0.81, "RPBE": 0.71}, "agreement": "The slab's 2 methods with dispersion span 0.12 eV, or 13% of r²SCAN+rVV10's value.", "zero_point_term_to_add_eV": {"r²SCAN+rVV10": -0.01}}, {"quantity": "reverse barrier, with further reactions", "definition": "The energy of the saddle less that of the path's end. It isn't that of the equation as written, since other bonds have changed too (in the path's end, Ru49–H67, Ru52–H67, Ru59–H68 and Ru63–H68 formed, and Si65–H67 and Si65–H68 parted).", "eV": {"r²SCAN+rVV10": 0.14, "rev-vdW-DF2": 0.11, "RPBE": 0.16}, "agreement": "The slab's 2 methods with dispersion span 0.03 eV, or 21% of r²SCAN+rVV10's value.", "zero_point_term_to_add_eV": {"r²SCAN+rVV10": -0.02}}, {"quantity": "largest rise", "definition": "Each method's own largest rise from one state to a later one, between the reactants and the products, among the states that it calculated. In r²SCAN+rVV10 it's from the path's start to the products apart.", "eV": {"r²SCAN+rVV10": 4.2, "rev-vdW-DF2": 3.71, "RPBE": 2.51}, "agreement": "The slab's 2 methods with dispersion span 0.49 eV, or 12% of r²SCAN+rVV10's value.", "zero_point_term_to_add_eV": {"r²SCAN+rVV10": 0.09}}, {"quantity": "reaction energy", "definition": "The energy of the products apart less that of the surface before the step. It's negative where the step releases energy. The surface after was relaxed from this path's end, and may not be in its lowest form.", "eV": {"r²SCAN+rVV10": 4.03, "rev-vdW-DF2": 3.51, "RPBE": 2.35}, "agreement": "The slab's 2 methods with dispersion agree on the sign, and span 0.52 eV, or 13% of r²SCAN+rVV10's value. RPBE, without dispersion, has the same sign as r²SCAN+rVV10.", "zero_point_term_to_add_eV": {"r²SCAN+rVV10": 0.04}}, {"quantity": "reaction energy before anything leaves, with further reactions", "definition": "The energy of the path's end less that of the surface before the step. It isn't that of the equation as written, since other bonds have changed too (in the path's end, Ru49–H67, Ru52–H67, Ru59–H68 and Ru63–H68 formed, and Si65–H67 and Si65–H68 parted).", "eV": {"r²SCAN+rVV10": 0.62, "rev-vdW-DF2": 0.49, "RPBE": 0.39}, "agreement": "The slab's 2 methods with dispersion agree on the sign, and span 0.13 eV, or 21% of r²SCAN+rVV10's value. RPBE, without dispersion, has the same sign as r²SCAN+rVV10.", "zero_point_term_to_add_eV": {"r²SCAN+rVV10": -0.03}}, {"quantity": "desorption energy of what leaves, with further reactions", "definition": "The energy of the products apart less that of the path's end. It includes the surface's relaxation afterwards, and no barrier to it was searched for. It isn't that of the equation as written, since other bonds have changed too (in the path's end, Ru49–H67, Ru52–H67, Ru59–H68 and Ru63–H68 formed, and Si65–H67 and Si65–H68 parted).", "eV": {"r²SCAN+rVV10": 3.41, "rev-vdW-DF2": 3.02, "RPBE": 1.95}, "agreement": "The slab's 2 methods with dispersion agree on the sign, and span 0.39 eV, or 11% of r²SCAN+rVV10's value. RPBE, without dispersion, has the same sign as r²SCAN+rVV10.", "zero_point_term_to_add_eV": {"r²SCAN+rVV10": 0.07}}], "rate_constants": {"about": "log₁₀ of rates in s⁻¹ over one saddle at one site, by harmonic transition-state theory. Each takes its method's energies, and r²SCAN+rVV10's quantum vibrations of the atoms that the zero-point terms cover, with those under 50 cm⁻¹ raised to that. The spread is that of the methods with dispersion. It isn't the whole error, since tunnelling, other paths, anharmonic motion and the other atoms' entropy are left out. None is given where a barrier is too low for the theory, or from a molecule that the method binds by under 3kT. They haven't been checked against measurements, and aren't rates of growth or etching.", "tables": [{"of": "From the path's start over the saddle. The products lie above this saddle, so the whole step can be far slower.", "rates": [{"celsius": 100, "log10_per_second": {"r²SCAN+rVV10": 0.6, "rev-vdW-DF2": 2.3, "RPBE": 3.7}, "spread_in_decades": 1.7}, {"celsius": 200, "log10_per_second": {"r²SCAN+rVV10": 3.3, "rev-vdW-DF2": 4.7, "RPBE": 5.7}, "spread_in_decades": 1.4}, {"celsius": 300, "log10_per_second": {"r²SCAN+rVV10": 5.1, "rev-vdW-DF2": 6.2, "RPBE": 7.0}, "spread_in_decades": 1.1}, {"celsius": 400, "log10_per_second": {"r²SCAN+rVV10": 6.3, "rev-vdW-DF2": 7.2, "RPBE": 8.0}, "spread_in_decades": 0.9}]}]}, "notes": ["A separate search over sites and conformers found no product of this equation alone that lies more than 0.05 eV below this path's."], "states": {"about": "All of these are r²SCAN+rVV10's, unless a key names another method. An atom's number is its place in the cell, and a bonded neighbour is any atom within about 1.3 times the sum of the covalent radii, which at a saddle can be a mere contact. Energies count from the surface before the step, with any arriving gas far away. An imaginary wavenumber is from DFT's curvature along a direction that the optimiser's model gave, so its size is a lower limit. Stiff vibrations are the harmonic ones above 1300 cm⁻¹, of the atoms around the reacting bonds alone. Where a molecule has no bound empty level, its LUMO is a state of its box. A d band's centre is taken from 10 eV below the Fermi level to 5 eV above. The dipole is the whole cell's, and is positive where its positive end is on top.", "in_order": [{"state": "the surface before the step", "is": "a minimum", "energy_eV": 0.0, "lengths_Å": {"Si65–Cl69": 4.24, "Si65–Ru53": 2.36, "Si65–Ru57": 2.34, "Si65–Ru58": 2.38, "Cl69–Ru54": 2.49, "Cl69–Ru55": 2.45, "Cl69–Ru59": 2.5, "H67–Ru53": 1.67, "H68–Ru58": 1.68}, "stiff_vibrations_per_cm": [1776, 1795, 2206], "bonded_neighbours_Å": {"Ru53": "H67 1.67, Si65 2.36, 9 Ru at 2.61 to 2.84", "Ru54": "Cl69 2.49, 9 Ru at 2.55 to 2.76", "Ru55": "Cl69 2.45, 9 Ru at 2.57 to 2.75", "Ru57": "Si65 2.34, 9 Ru at 2.58 to 2.84", "Ru58": "H68 1.68, Si65 2.38, 9 Ru at 2.61 to 2.83", "Ru59": "Cl69 2.50, 9 Ru at 2.57 to 2.73", "Si65": "H66 1.48, H68 1.82, H67 1.87, Ru57 2.34, Ru53 2.36, Ru58 2.38", "H67": "Ru53 1.67, Si65 1.87", "H68": "Ru58 1.68, Si65 1.82", "Cl69": "Ru55 2.45, Ru54 2.49, Ru59 2.50"}, "bader_charges_e": {"Ru53": -0.13, "Ru54": 0.11, "Ru55": 0.09, "Ru57": -0.26, "Ru58": -0.08, "Ru59": 0.09, "Si65": 1.63, "H67": -0.31, "H68": -0.36, "Cl69": -0.49}, "work_function_eV": 4.89, "d_band_centres_from_the_fermi_level_eV": {"Ru53": -1.95, "Ru54": -1.77, "Ru55": -1.79, "Ru57": -1.76, "Ru58": -1.93, "Ru59": -1.76}, "dipole_e_Å": 0.15}, {"state": "the path's start", "is": "a minimum", "energy_eV": -0.17, "lengths_Å": {"Si65–Cl69": 4.74, "Si65–Ru53": 2.36, "Si65–Ru57": 2.34, "Si65–Ru58": 2.36, "Cl69–Ru54": 2.48, "Cl69–Ru55": 2.47, "Cl69–Ru59": 3.71, "H67–Ru53": 1.81, "H68–Ru58": 1.81}, "stiff_vibrations_per_cm": [2158], "bonded_neighbours_Å": {"Ru53": "H67 1.81, Si65 2.36, 9 Ru at 2.62 to 2.81", "Ru54": "Cl69 2.48, 9 Ru at 2.58 to 2.73", "Ru55": "Cl69 2.47, 9 Ru at 2.58 to 2.73", "Ru57": "Si65 2.34, 9 Ru at 2.60 to 2.81", "Ru58": "H68 1.81, Si65 2.36, 9 Ru at 2.62 to 2.81", "Ru59": "H68 1.95, 9 Ru at 2.55 to 2.73", "Si65": "H66 1.49, Ru57 2.34, Ru58 2.36, Ru53 2.36", "H67": "Ru53 1.81, Ru52 1.94, Ru49 1.95", "H68": "Ru58 1.81, Ru63 1.94, Ru59 1.95", "Cl69": "Ru55 2.47, Ru50 2.47, Ru54 2.48"}, "bader_charges_e": {"Ru53": -0.15, "Ru54": 0.12, "Ru55": 0.08, "Ru57": -0.27, "Ru58": -0.15, "Ru59": 0.04, "Si65": 1.24, "H67": -0.27, "H68": -0.27, "Cl69": -0.48}, "work_function_eV": 4.98, "dipole_e_Å": 0.1, "other_bonds_since_the_reactants": "Ru49–H67, Ru50–Cl69, Ru52–H67, Ru59–H68 and Ru63–H68 formed, and Si65–H67 and Si65–H68 parted"}, {"state": "the saddle", "is": "a saddle", "energy_eV": 0.77, "lengths_Å": {"Si65–Cl69": 2.67, "Si65–Ru53": 2.3, "Si65–Ru57": 2.7, "Si65–Ru58": 2.3, "Cl69–Ru54": 2.39, "Cl69–Ru55": 3.69, "Cl69–Ru59": 3.65, "H67–Ru53": 1.8, "H68–Ru58": 1.8}, "angles_deg": {"Ru53–Si65–Cl69": 91, "Ru57–Si65–Cl69": 151, "Ru58–Si65–Cl69": 91, "Ru54–Cl69–Si65": 80, "Ru55–Cl69–Si65": 120, "Ru59–Cl69–Si65": 83}, "imaginary_wavenumber_per_cm": 175, "stiff_vibrations_per_cm": [2191], "bonded_neighbours_Å": {"Ru53": "H67 1.80, Si65 2.30, 9 Ru at 2.62 to 2.80", "Ru54": "Cl69 2.39, 9 Ru at 2.59 to 2.74", "Ru55": "9 Ru at 2.54 to 2.71", "Ru57": "9 Ru at 2.60 to 2.74, Si65 2.70", "Ru58": "H68 1.80, Si65 2.30, 9 Ru at 2.62 to 2.80", "Ru59": "H68 1.98, 9 Ru at 2.56 to 2.73", "Si65": "H66 1.49, Ru58 2.30, Ru53 2.30, Ru57 2.70, Cl69 2.67", "H67": "Ru53 1.80, Ru52 1.92, Ru49 1.98", "H68": "Ru58 1.80, Ru63 1.92, Ru59 1.98", "Cl69": "Ru54 2.39, Si65 2.67"}, "bader_charges_e": {"Ru53": -0.22, "Ru54": 0.17, "Ru55": -0.02, "Ru57": -0.09, "Ru58": -0.22, "Ru59": 0.05, "Si65": 1.43, "H67": -0.26, "H68": -0.26, "Cl69": -0.55}, "work_function_eV": 5.18, "dipole_e_Å": -0.01, "other_bonds_since_the_reactants": "Ru49–H67, Ru52–H67 and Ru63–H68 formed, and Si65–H67 and Si65–H68 parted"}, {"state": "the path's end", "is": "a minimum", "energy_eV": 0.62, "lengths_Å": {"Si65–Cl69": 2.22, "Si65–Ru53": 2.33, "Si65–Ru57": 3.16, "Si65–Ru58": 2.33, "Cl69–Ru54": 2.52, "Cl69–Ru55": 3.77, "Cl69–Ru59": 3.74, "H67–Ru53": 1.8, "H68–Ru58": 1.8}, "stiff_vibrations_per_cm": [2181], "bonded_neighbours_Å": {"Ru53": "H67 1.80, Si65 2.33, 9 Ru at 2.65 to 2.76", "Ru54": "Cl69 2.52, 9 Ru at 2.59 to 2.76", "Ru55": "9 Ru at 2.54 to 2.72", "Ru57": "9 Ru at 2.57 to 2.71", "Ru58": "H68 1.80, Si65 2.33, 9 Ru at 2.65 to 2.76", "Ru59": "H68 1.99, 9 Ru at 2.56 to 2.74", "Si65": "H66 1.49, Cl69 2.22, Ru53 2.33, Ru58 2.33", "H67": "Ru53 1.80, Ru52 1.91, Ru49 1.99", "H68": "Ru58 1.80, Ru63 1.91, Ru59 1.99", "Cl69": "Si65 2.22, Ru54 2.52"}, "bader_charges_e": {"Ru53": -0.23, "Ru54": 0.11, "Ru55": -0.04, "Ru57": -0.04, "Ru58": -0.23, "Ru59": 0.04, "Si65": 1.67, "H67": -0.26, "H68": -0.26, "Cl69": -0.68}, "work_function_eV": 5.02, "dipole_e_Å": 0.08, "other_bonds_since_the_reactants": "Ru49–H67, Ru52–H67, Ru59–H68 and Ru63–H68 formed, and Si65–H67 and Si65–H68 parted"}, {"state": "the surface after the step", "is": "a minimum", "bonded_neighbours_Å": {"Ru53": "9 Ru at 2.57 to 2.70", "Ru54": "9 Ru at 2.57 to 2.70", "Ru55": "9 Ru at 2.57 to 2.70", "Ru57": "9 Ru at 2.57 to 2.70", "Ru58": "9 Ru at 2.57 to 2.70", "Ru59": "9 Ru at 2.57 to 2.70"}, "bader_charges_e": {"Ru53": -0.06, "Ru54": -0.06, "Ru55": -0.06, "Ru57": -0.06, "Ru58": -0.06, "Ru59": -0.06}, "work_function_eV": 5.15, "dipole_e_Å": 0.02}, {"state": "the leaving gas", "is": "a molecule of SiH₃Cl", "lengths_Å": {"Si65–Cl69": 2.05}, "stiff_vibrations_per_cm": [2247, 2256, 2257], "bonded_neighbours_Å": {"Si65": "H68 1.48, H67 1.48, H66 1.48, Cl69 2.05", "H67": "Si65 1.48", "H68": "Si65 1.48", "Cl69": "Si65 2.05"}, "bader_charges_e": {"Si65": 2.84, "H67": -0.68, "H68": -0.68, "Cl69": -0.79}, "homo_lumo_gap_eV": {"r²SCAN+rVV10": 7.31}}]}, "structures": {"about": "Positions in Å of the reacting groups and the atoms that hold them, with the vacuum along +z. The slab is periodic in its plane, so two bonded atoms may be printed a cell apart. The minima and saddles are r²SCAN+rVV10's.", "the path's start": "Ru49 1.33 0.75 12.30; Ru50 -0.01 3.11 12.32; Ru52 2.69 -1.57 12.32; Ru53 3.99 0.75 12.37; Ru54 2.67 3.13 12.30; Ru55 1.35 5.46 12.32; Ru57 6.81 0.74 12.35; Ru58 5.39 3.17 12.37; Ru59 4.06 5.48 12.30; Ru63 6.75 5.47 12.32; Si65 5.43 1.53 14.07; H66 5.41 1.55 15.56; H67 2.73 0.01 13.44; H68 5.40 4.64 13.44; Cl69 1.33 3.91 14.25", "the saddle": "Ru49 1.31 0.76 12.31; Ru50 -0.02 3.12 12.30; Ru52 2.68 -1.58 12.31; Ru53 4.02 0.73 12.35; Ru54 2.68 3.12 12.34; Ru55 1.33 5.47 12.30; Ru57 6.76 0.77 12.36; Ru58 5.42 3.16 12.35; Ru59 4.04 5.49 12.31; Ru63 6.75 5.48 12.31; Si65 5.01 1.78 14.15; H66 5.27 1.63 15.61; H67 2.77 -0.01 13.41; H68 5.44 4.62 13.41; Cl69 2.76 3.08 14.73", "the path's end": "Ru49 1.30 0.76 12.31; Ru50 -0.03 3.12 12.30; Ru52 2.67 -1.58 12.31; Ru53 4.05 0.75 12.37; Ru54 2.66 3.13 12.34; Ru55 1.33 5.47 12.30; Ru57 6.76 0.77 12.32; Ru58 5.42 3.13 12.37; Ru59 4.04 5.50 12.31; Ru63 6.75 5.48 12.31; Si65 4.59 2.02 14.25; H66 5.11 1.72 15.60; H67 2.78 -0.01 13.40; H68 5.45 4.61 13.40; Cl69 2.74 3.09 14.86"}, "notes_on_the_results": {"doubts": ["At the path's end the leaving molecule's central atom is still bonded to the metal. Its release may have a saddle of its own, which wasn't sought, so the largest rise may be too low.", "By the path's start, Si65–H67 and Si65–H68 parted too. The equation doesn't show that, and the energies include it.", "By the path's end, Ru49–H67, Ru52–H67, Ru59–H68 and Ru63–H68 formed too. The equation doesn't show that, and the energies include it."]}, "run_times": ["search for the lowest product with the learned potential PET-MAD and D3(BJ), 2 runs (69 atoms): 91 to 215 s each on 16 vCPUs (AMD EPYC).", "first guesses at the step's saddles with the learned potential PET-MAD and D3(BJ), 2 runs (69 atoms): 185 to 232 s each on 16 vCPUs (AMD EPYC, Intel Xeon).", "relaxations with a learned potential, and not DFT, 2 runs (64 to 69 atoms): 3 to 31 s each on one shared H100.", "checks of the proposed structures with the learned potential PET-MAD and D3(BJ), 3 runs (69 atoms): 23 to 65 s each on 8 vCPUs (AMD EPYC).", "r²SCAN+rVV10 relaxation in our DFT code, with the learned potential PET-MAD choosing the steps, 9 runs (64 to 69 atoms): 63 to 264 s each on 16 vCPUs (AMD EPYC, Intel Xeon).", "r²SCAN+rVV10 single point in our DFT code, with a search for lower electronic states, 12 runs (64 to 69 atoms): 371 to 2,551 s each on 16 vCPUs (AMD EPYC, AMD EPYC 9755, Intel Xeon).", "r²SCAN+rVV10 relaxation of a molecule in our DFT code, with the learned potential PET-MAD choosing the steps, 2 runs (5 atoms): 15 to 59 s each on 8 vCPUs (AMD EPYC, Intel Xeon).", "r²SCAN+rVV10 single point of a molecule in our DFT code, with a search for lower electronic states, 2 runs (5 atoms): 16 to 62 s each on 8 vCPUs (AMD EPYC, Intel Xeon).", "search for the step's paths with the learned potential PET-MAD and D3(BJ) (69 atoms): 1,420 s on 16 vCPUs (AMD EPYC).", "searches for saddles and their ends with a learned potential, and not DFT, 3 runs (69 atoms): 1 to 70 s each on one shared H100.", "turning groups about their bonds, with no energies: 2 s on 4 vCPUs (AMD EPYC).", "r²SCAN+rVV10 search for saddles and their ends in our DFT code, with the learned potential PET-MAD choosing the steps (69 atoms): 2,636 s on 16 vCPUs (AMD EPYC).", "rev-vdW-DF2 single point of a molecule in our DFT code, with a search for lower electronic states (5 atoms): 42 s on 8 vCPUs (Intel Xeon).", "RPBE single point of a molecule in our DFT code, with a search for lower electronic states (5 atoms): 24 s on 8 vCPUs (Intel Xeon).", "rev-vdW-DF2 single point in our DFT code, with a search for lower electronic states (69 atoms): 481 s on 16 vCPUs (Intel Xeon).", "RPBE single point in our DFT code, with a search for lower electronic states (69 atoms): 417 s on 16 vCPUs (Intel Xeon).", "rev-vdW-DF2 single points on 4 structures in our DFT code, with a search for lower electronic states (69 atoms): 1,185 s on 16 vCPUs (Intel Xeon).", "RPBE single points on 4 structures in our DFT code, with a search for lower electronic states (69 atoms): 2,371 s on 16 vCPUs (Intel Xeon).", "r²SCAN+rVV10 force constants by finite differences in our DFT code, 5 runs (64 to 69 atoms): 958 to 2,998 s each on 16 vCPUs (Intel Xeon).", "r²SCAN+rVV10 force constants by finite differences in our DFT code (5 atoms): 216 s on 8 vCPUs (Intel Xeon)."]}